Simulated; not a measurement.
{"formula": "MgAl2O4", "space_group": "Fd-3m", "property": "the elastic constants, and the bulk, shear and Young's moduli, in a hybrid", "method": {"name": "small strains in a hybrid, starting from the crystal as relaxed in r²SCANh", "program": "dft", "run_in": "r²SCANh", "as_run": ["The DFT code strained the relaxed crystal in r²SCANh. Its stresses are corrected for a coarse k-mesh by runs of r²SCAN."], "in_general": "The crystal is strained slightly along each independent direction, in the hybrid that relaxed it and its own magnetic order. Each cell's atoms are relaxed on a coarse k-mesh, and r²SCAN's change of stress on a fine one corrects for that, except in a magnetic or correlated insulator, or where a strain nearly closes r²SCAN's gap. The moduli are Hill's means at 0 K. The DFT code relaxes the crystal and each strained cell's atoms, and gives the stresses. Our own scripts combine them and fit the constants."}, "notes": ["The DFT code strained the relaxed crystal in r²SCANh. Its stresses are corrected for a coarse k-mesh by runs of r²SCAN."], "structure": {"origin_choice": 2, "cell": {"a": 8.062}, "sites": [["Mg", "8a", 0.125, 0.125, 0.125], ["Al", "16d", 0.5, 0.5, 0.5], ["O", "32e", 0.2636, 0.2636, 0.2636]], "relaxed_in": "r²SCANh", "starting_structure": "a measured one from the Crystallography Open Database"}, "values": {"bulk_modulus_in_GPa": 206, "shear_modulus_in_GPa": 109, "Young's_modulus_in_GPa": 279}, "notes_on_the_results": {"notes": ["Elastic constants in GPa (atoms relaxed under strains of about 1%): C₁₁ = 290, C₁₂ = 164, C₄₄ = 158.", "A polycrystal, by Hill's mean: bulk modulus 206 GPa, shear modulus 109 GPa, Young's modulus 279 GPa, Poisson's ratio 0.27.", "Held at the hybrid's lattice and not its own, and with its atoms relaxed, r²SCAN gives a bulk modulus of 207 GPa and a shear modulus of 107 GPa."]}, "run_times": {"this_calculation": ["r²SCAN relaxation in a fixed cell for the elastic constants, 3 runs (14 atoms, 5×5×5 k-mesh): from 5 s (3 steps) to 16 s (5 steps) on 4 vCPUs (AMD EPYC), summing to 37 s.", "r²SCANh relaxation in a fixed cell for the elastic constants, 2 runs (14 atoms, 3×3×3 k-mesh, 3 steps): 18 to 27 s each on 16 vCPUs (AMD EPYC).", "r²SCAN single point for the elastic constants, 4 runs (14 atoms): from 2 s (3×3×3 k-mesh) to 3 s (5×5×5 k-mesh) on 4 vCPUs (AMD EPYC), summing to 10 s.", "Together these used 15 vCPU-minutes."]}}